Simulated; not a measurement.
{"formula": "Pt5SiBi", "space_group": "P4/mmm", "property": "plasma frequency and Fermi velocity", "method": {"name": "r²SCAN", "program": "The DFT code and BoltzTraP2 26.3.1", "known_error": "In our tests on 28 metals, its plasma frequencies missed the measured ones by 13% in the median and were mostly too high, most of all in the magnets Fe and FeSn, at 1.7 and 2.6 times the measured."}, "notes": ["BoltzTraP2 interpolated the bands from 175 irreducible k-points. The sums over the Fermi surface are at 300 K, without spin–orbit coupling. The plasma frequency is Drude's, unscreened. All electrons are taken to have one mean free path λ, which isn't calculated. Correlations that make electrons heavier are left out."], "values": {"plasma_frequency_eV": 3.39, "rms_fermi_velocity_1e5_m_per_s": 3.82, "resistivity_times_mean_free_path_1e-16_ohm_m2": 17.7, "lowest_plasma_frequency_eV": 3.34, "highest_plasma_frequency_eV": 3.42, "resistivity_times_mean_free_path_along_best_axis_1e-16_ohm_m2": 17.7, "resistivity_times_mean_free_path_along_worst_axis_1e-16_ohm_m2": 17.8}, "structure": {"cell": {"a": 3.988, "c": 7.38}, "sites": [["Pt", "1a", 0, 0, 0], ["Pt", "4i", 0, 0.5, 0.3065], ["Si", "1b", 0, 0, 0.5], ["Bi", "1c", 0.5, 0.5, 0]], "relaxed_in": "r²SCAN", "starting_structure": "a calculated one from the Alexandria database"}, "ground_state": {"method": "r²SCAN", "program": "dft", "energy_above_hull_meV_per_atom": 72, "magnetic_order": "none"}, "notes_on_the_results": {"notes": ["The plasma frequency is 3.42 eV in the ab plane and 3.34 along c, with a root mean square of 3.39. On their own k-mesh, these sums have 0.51 states per eV and atom at the Fermi level.", "The resistivity times λ is 17.7 × 10⁻¹⁶ Ω m² in the ab plane and 17.8 along c, with a harmonic mean of 17.7."]}, "run_times": {"this_property": ["r²SCAN single point with band energies, 2 runs (7 atoms, 384 k-points): 13 s (bands at 75 k-points) and 14 s (bands at 175 k-points) on 4 vCPUs (AMD EPYC).", "r²SCAN single point with band energies (7 atoms, 384 k-points, bands at 320 k-points): 12 s on 16 vCPUs (AMD EPYC).", "BoltzTraP2, band interpolation and Boltzmann transport, 2 runs (7 atoms, 6 bands): 6 s (75 irreducible k-points) and 6 s (175 irreducible k-points) on 4 vCPUs (AMD EPYC).", "Together these used 5.8 vCPU-minutes."]}}